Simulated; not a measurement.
{"material": "VSn₂ on AlGaN₂(10-10)", "family": "contacts to nitride semiconductors", "design": {"semiconductor": "AlGaN2", "face": "(10-10)", "contact": "VSn2"}, "name": "VSn₂ on AlGaN₂(10-10)", "semiconductor": "AlGaN2", "semiconductor_face": "(10-10)", "contact": "VSn2", "contact_structure": "relaxed from COD 1528218", "contact_space_group": "Fddd", "spin": "none, so any magnetic order is left out", "terminating_element": null, "segregated_element": null, "method": "Periodic cells of alternating semiconductor and contact, each with two interfaces and its own orientation of the contact, which takes the strain. The learned potential PET-MAD chose each cell's endings and arrangement. Our DFT code then relaxed all but the semiconductor's middle in r²SCAN (PAW, 480 eV). A barrier joins r²SCAN's Fermi level to the bulk's HSE06 band edges through the electrostatic potential in that middle, with spin–orbit coupling in the valence edge. It is the named face's, and the interface energy is the mean of that face's and the opposite one's. The interface energy is against the bulk semiconductor and the strained contact, whose strain energy is the learned potential's, at the chemical potentials given, which are in the middle of any range that is left free, and against the pure element for any added atoms. That with no reservoir has each cell at the potentials that favour it least, of those that the two crystals allow with the difference between the two mixed elements held as given. A relaxation has settled once its forces are under 0.12 eV/Å and the next step promises under 0.03 eV, or once they are under 0.35 eV/Å and two steps have gained under 0.03 eV.", "check_against_measurements": {"summary": "This method failed its comparison with measurements on such contacts. Against published electron barriers of 13 contacts on GaN and AlN, it was 1.16 eV off (root mean square), though studies of n-type and p-type layers differ by more than that among themselves. Within one study, the difference between two contacts was 1.00 eV off, which is worse than the 0.42 eV of predicting none. AlGaN₂, BN, most compounds and interface energies are unchecked. That comparison came before the search was made to favour stoichiometric faces, and a rerun of most of its cases was still worse than predicting none. The calculated gaps of GaN and AlN are 3.15 and 5.61 eV, against a measured 3.43 (Liu et al., MRS Proceedings) and 6.02 (Physical Review B 82, 075208, 2010). So these values are this method's, and aren't known to be a real contact's.", "properties": {}}, "notes": ["with one cell, the barrier is that of the arrangement found, and another search could give a different one", "this face is nonpolar, but the ordered crystal's two sides differ, so the barrier is one side's, and is rough, as the potential's slope in the semiconductor's middle is followed in a straight line to the face", "every interface is clean and at 0 K; the search lets the outer 3 to 4 Å of each crystal mix, which for a reactive metal can take up most or all of the contact, as that may be only 11 Å thick", "the search is short and can miss the lowest arrangement, and the barriers have no image lowering or band bending", "the k-mesh is shifted to leave out the zone's centre, so states at a band's very edge aren't sampled; a negative barrier means that the Fermi level lies in the band, and its size is rough", "VASP supplied the band edges' small steps from the k-mesh to the true extrema, and the spin–orbit shift", "the two mixed elements' chemical potentials differ as the energies of formation of AlN and GaN do, or as nearly as the contact allows", "in choosing the cells, any more or less N than a stoichiometric face has was priced at whichever end of the semiconductor's range of chemical potentials favours it least", "AlGaN₂ is an ordered crystal, which stands for the alloy with equal parts"], "electron_barrier_eV": 2.2, "hole_barrier_eV": 1.99, "hse06_band_gap_eV": 4.18, "interface_energy_J_per_m2": 1.27, "interface_energy_with_no_reservoir_J_per_m2": 1.4, "values_are": "means over the cells", "cells_without_a_result": 0, "barrier_standard_error_eV": 0.27, "barrier_standard_error_is": "from the 0.27 eV by which such a contact's cells usually scatter", "chemical_potentials_against_the_elements_eV": {"Al": -2.6, "Ga": -0.65, "N": -0.65, "V": -0.15, "Sn": -0.08}, "cells": [{"contact_face": "(001)", "contact_strains_percent": [-0.7, -6.6], "area_angstrom2": 48.1, "formula": "Al27Ga29N57Sn30V16", "electron_barrier_eV": 2.2, "hole_barrier_eV": 1.99, "interface_energy_J_per_m2": 1.27, "rough_electron_barrier_at_the_opposite_face_eV": 1.51, "k_mesh": [6, 4, 1], "largest_force_eV_per_angstrom": 0.111, "relaxation_settled": true, "thickest_mixed_layer_angstrom": 0.0, "contact_atoms": 46, "contact_atoms_over_3.6_angstrom_from_the_semiconductors": 34, "structure_from_the_learned_potential": {"lattice_angstrom": [[0.0, 5.098, 0.0], [-9.436, 0.0, 0.0], [0.779, 0.397, 44.593]], "species": ["Sn", "Sn", "Sn", "Sn", "Sn", "Sn", "V", "V", "V", "N", "V", "Ga", "Ga", "N", "N", "N", "N", "N", "Al", "Al", "Al", "Ga", "N", "N", "N", "Ga", "Ga", "N", "Al", "Al", "Al", "N", "N", "N", "N", "N", "Ga", "Ga", "Ga", "Al", "N", "Al", "N", "Al", "N", "Ga", "N", "Ga", "N", "Ga", "N", "Al", "N", "Al", "N", "Al", "N", "Ga", "N", "Ga", "N", "Ga", "N", "Al", "N", "Al", "N", "Al", "N", "Ga", "N", "Ga", "N", "Ga", "N", "Al", "N", "Al", "N", "Al", "N", "Ga", "N", "Ga", "N", "Ga", "N", "Al", "N", "Al", "N", "Al", "N", "Ga", "N", "Ga", "N", "Ga", "N", "Al", "Al", "Al", "N", "N", "N", "Ga", "N", "Ga", "N", "N", "Ga", "N", "N", "Al", "Al", "Al", "N", "N", "Ga", "N", "N", "Ga", "Ga", "Sn", "Sn", "Sn", "Sn", "Sn", "Sn", "V", "V", "V", "V", "Sn", "Sn", "Sn", "Sn", "Sn", "Sn", "Sn", "Sn", "V", "V", "V", "V", "Sn", "Sn", "Sn", "Sn", "Sn", "Sn", "Sn", "Sn", "V", "V", "V", "V", "Sn", "Sn"], "cartesian_positions_angstrom": [[-7.836, 3.79, -16.678], [-4.76, 3.794, -16.674], [-9.404, 1.158, -16.596], [-3.188, 1.159, -16.595], [-6.302, 1.521, -15.415], [-1.563, 3.523, -15.1], [-1.572, 0.951, -14.165], [-4.519, 5.024, -14.143], [-8.073, 5.012, -14.145], [-6.292, 5.12, -13.236], [-6.287, 3.224, -13.24], [-3.602, 2.707, -13.222], [-8.974, 2.704, -13.212], [-3.129, 0.705, -13.094], [-0.012, 0.71, -13.09], [-3.157, 3.222, -11.37], [-9.426, 3.224, -11.366], [-6.292, 3.166, -11.354], [-3.134, 5.107, -11.306], [-0.01, 5.108, -11.304], [-6.29, 5.092, -11.301], [-1.574, 2.547, -10.49], [-4.725, 0.574, -10.444], [-7.855, 0.574, -10.442], [-1.572, 0.585, -10.426], [-4.695, 2.531, -10.42], [-7.885, 2.532, -10.418], [-1.574, 3.204, -8.66], [-1.572, 5.097, -8.605], [-7.862, 5.095, -8.6], [-4.719, 5.095, -8.601], [-4.721, 3.204, -8.632], [-7.862, 3.204, -8.63], [-9.435, 0.579, -7.722], [-3.147, 0.579, -7.722], [-6.291, 0.577, -7.72], [-0.011, 2.544, -7.717], [-3.135, 2.544, -7.717], [-6.291, 2.541, -7.705], [-6.29, 0.007, -5.888], [-6.291, 3.212, -5.908], [-3.145, 0.008, -5.892], [-3.145, 3.211, -5.913], [-9.436, 0.008, -5.892], [-9.437, 3.211, -5.913], [-7.864, 2.55, -4.994], [-7.864, 0.584, -4.994], [-4.718, 2.55, -4.994], [-4.718, 0.584, -4.994], [-1.573, 2.55, -4.994], [-1.573, 0.584, -4.994], [-4.718, 0.012, -3.178], [-4.718, 3.217, -3.178], [-1.573, 0.012, -3.178], [-1.573, 3.217, -3.178], [-7.864, 0.012, -3.178], [-7.864, 3.217, -3.178], [-6.291, 2.55, -2.27], [-6.291, 0.584, -2.27], [-3.145, 2.55, -2.27], [-3.145, 0.584, -2.27], [-9.436, 2.55, -2.27], [-9.436, 0.584, -2.27], [-3.145, 0.012, -0.454], [-3.145, 3.217, -0.454], [-9.436, 0.012, -0.454], [-9.436, 3.217, -0.454], [-6.291, 0.012, -0.454], [-6.291, 3.217, -0.454], [-4.718, 2.55, 0.454], [-4.718, 0.584, 0.454], [-1.573, 2.55, 0.454], [-1.573, 0.584, 0.454], [-7.864, 2.55, 0.454], [-7.864, 0.584, 0.454], [-1.573, 0.012, 2.27], [-1.573, 3.217, 2.27], [-7.864, 0.012, 2.27], [-7.864, 3.217, 2.27], [-4.718, 0.012, 2.27], [-4.718, 3.217, 2.27], [-3.145, 2.55, 3.178], [-3.145, 0.584, 3.178], [-9.436, 2.55, 3.178], [-9.436, 0.584, 3.178], [-6.291, 2.55, 3.178], [-6.291, 0.584, 3.178], [-9.436, 0.012, 4.994], [-9.436, 3.217, 4.994], [-6.291, 0.012, 4.994], [-6.291, 3.217, 4.994], [-3.145, 0.012, 4.994], [-3.145, 3.217, 4.994], [-1.578, 2.552, 5.898], [-1.578, 0.588, 5.907], [-7.863, 2.548, 5.885], [-7.864, 0.588, 5.899], [-4.712, 2.552, 5.897], [-4.714, 0.588, 5.907], [-1.578, 5.112, 7.717], [-4.712, 5.112, 7.717], [-7.863, 5.116, 7.712], [-7.863, 3.22, 7.7], [-4.695, 3.217, 7.729], [-1.594, 3.217, 7.73], [-6.287, 2.546, 8.577], [-6.276, 0.59, 8.605], [-0.002, 2.546, 8.579], [-0.015, 0.59, 8.607], [-3.146, 0.58, 8.666], [-3.144, 2.546, 8.653], [-6.292, 3.238, 10.388], [-9.433, 3.238, 10.39], [-6.333, 5.122, 10.439], [-9.394, 5.121, 10.441], [-3.145, 5.112, 10.476], [-3.144, 3.218, 10.564], [-7.864, 0.617, 11.23], [-7.861, 2.476, 11.216], [-4.733, 0.606, 11.33], [-1.561, 0.604, 11.334], [-4.786, 2.559, 11.345], [-1.502, 2.557, 11.35], [-4.603, 0.281, 13.498], [-1.706, 0.279, 13.502], [-9.428, 2.879, 13.703], [-6.316, 2.886, 13.702], [-7.877, 0.311, 15.29], [-3.158, 2.846, 15.301], [-5.512, 1.54, 15.959], [-0.799, 4.163, 15.978], [-0.803, 1.552, 16.0], [-5.519, 4.166, 16.019], [-3.156, 0.304, 16.886], [-7.874, 2.857, 16.905], [-1.597, 2.859, 18.399], [-6.317, 0.309, 18.412], [-9.435, 0.305, 18.411], [-4.718, 2.848, 18.401], [-7.873, 2.853, 19.946], [-3.155, 0.304, 19.945], [-7.879, 0.303, 20.748], [-3.156, 2.854, 20.746], [-0.8, 4.127, 20.804], [-5.516, 1.577, 20.802], [-0.798, 1.579, 21.601], [-5.516, 4.126, 21.607], [-7.085, 1.576, 23.138], [-2.346, 4.119, 23.151], [-8.688, 4.134, 23.154], [-3.948, 1.585, 23.138], [-0.801, 1.587, 24.718], [-5.518, 4.117, 24.666], [-7.896, 2.856, 25.553], [-3.144, 0.308, 25.513], [-7.895, 0.309, 25.546], [-3.14, 2.858, 25.59], [-0.799, 4.137, 26.388], [-5.518, 1.565, 26.238]]}, "structure_relaxed_in_r2scan": {"lattice_angstrom": [[0.0, 5.098, 0.0], [-9.436, 0.0, 0.0], [0.784, 0.412, 44.656]], "species": ["Sn", "Sn", "Sn", "Sn", "Sn", "Sn", "V", "V", "V", "N", "V", "Ga", "Ga", "N", "N", "N", "N", "N", "Al", "Al", "Al", "Ga", "N", "N", "N", "Ga", "Ga", "N", "Al", "Al", "Al", "N", "N", "N", "N", "N", "Ga", "Ga", "Ga", "Al", "N", "Al", "N", "Al", "N", "Ga", "N", "Ga", "N", "Ga", "N", "Al", "N", "Al", "N", "Al", "N", "Ga", "N", "Ga", "N", "Ga", "N", "Al", "N", "Al", "N", "Al", "N", "Ga", "N", "Ga", "N", "Ga", "N", "Al", "N", "Al", "N", "Al", "N", "Ga", "N", "Ga", "N", "Ga", "N", "Al", "N", "Al", "N", "Al", "N", "Ga", "N", "Ga", "N", "Ga", "N", "Al", "Al", "Al", "N", "N", "N", "Ga", "N", "Ga", "N", "N", "Ga", "N", "N", "Al", "Al", "Al", "N", "N", "Ga", "N", "N", "Ga", "Ga", "Sn", "Sn", "Sn", "Sn", "Sn", "Sn", "V", "V", "V", "V", "Sn", "Sn", "Sn", "Sn", "Sn", "Sn", "Sn", "Sn", "V", "V", "V", "V", "Sn", "Sn", "Sn", "Sn", "Sn", "Sn", "Sn", "Sn", "V", "V", "V", "V", "Sn", "Sn"], "cartesian_positions_angstrom": [[-7.916, 3.83, -16.67], [-4.69, 3.835, -16.67], [-9.432, 1.211, -16.587], [-3.15, 1.215, -16.578], [-6.308, 1.629, -15.496], [-1.559, 3.598, -15.005], [-1.575, 1.024, -14.113], [-4.595, 5.118, -14.164], [-7.986, 5.106, -14.15], [-6.29, 5.13, -13.164], [-6.286, 3.231, -13.293], [-3.625, 2.733, -13.242], [-8.954, 2.724, -13.235], [-3.139, 0.73, -13.1], [-0.01, 0.726, -13.098], [-3.161, 3.237, -11.359], [-9.42, 3.235, -11.356], [-6.291, 3.154, -11.347], [-3.136, 5.116, -11.323], [-0.01, 5.115, -11.321], [-6.291, 5.071, -11.267], [-1.573, 2.557, -10.508], [-4.718, 0.58, -10.422], [-7.864, 0.579, -10.422], [-1.573, 0.595, -10.425], [-4.701, 2.535, -10.436], [-7.879, 2.534, -10.433], [-1.573, 3.206, -8.652], [-1.573, 5.102, -8.621], [-7.867, 5.098, -8.606], [-4.714, 5.098, -8.606], [-4.721, 3.205, -8.621], [-7.86, 3.205, -8.62], [-9.438, 0.582, -7.712], [-3.144, 0.582, -7.712], [-6.291, 0.578, -7.711], [-0.01, 2.546, -7.726], [-3.136, 2.546, -7.726], [-6.29, 2.54, -7.711], [-6.291, 0.007, -5.895], [-6.291, 3.21, -5.9], [-3.144, 0.008, -5.898], [-3.145, 3.21, -5.907], [-9.437, 0.008, -5.898], [-9.437, 3.21, -5.907], [-7.864, 2.55, -4.994], [-7.864, 0.584, -4.994], [-4.718, 2.55, -4.994], [-4.718, 0.584, -4.994], [-1.573, 2.55, -4.994], [-1.573, 0.584, -4.994], [-4.718, 0.012, -3.178], [-4.718, 3.217, -3.178], [-1.573, 0.012, -3.178], [-1.573, 3.217, -3.178], [-7.864, 0.012, -3.178], [-7.864, 3.217, -3.178], [-6.291, 2.55, -2.27], [-6.291, 0.584, -2.27], [-3.145, 2.55, -2.27], [-3.145, 0.584, -2.27], [-9.436, 2.55, -2.27], [-9.436, 0.584, -2.27], [-3.145, 0.012, -0.454], [-3.145, 3.217, -0.454], [-9.436, 0.012, -0.454], [-9.436, 3.217, -0.454], [-6.291, 0.012, -0.454], [-6.291, 3.217, -0.454], [-4.718, 2.55, 0.454], [-4.718, 0.584, 0.454], [-1.573, 2.55, 0.454], [-1.573, 0.584, 0.454], [-7.864, 2.55, 0.454], [-7.864, 0.584, 0.454], [-1.573, 0.012, 2.27], [-1.573, 3.217, 2.27], [-7.864, 0.012, 2.27], [-7.864, 3.217, 2.27], [-4.718, 0.012, 2.27], [-4.718, 3.217, 2.27], [-3.145, 2.55, 3.178], [-3.145, 0.584, 3.178], [-9.436, 2.55, 3.178], [-9.436, 0.584, 3.178], [-6.291, 2.55, 3.178], [-6.291, 0.584, 3.178], [-9.436, 0.012, 4.994], [-9.436, 3.217, 4.994], [-6.291, 0.012, 4.994], [-6.291, 3.217, 4.994], [-3.145, 0.012, 4.994], [-3.145, 3.217, 4.994], [-1.578, 2.549, 5.907], [-1.578, 0.587, 5.897], [-7.864, 2.546, 5.89], [-7.864, 0.589, 5.887], [-4.712, 2.549, 5.906], [-4.713, 0.587, 5.897], [-1.579, 5.108, 7.72], [-4.711, 5.109, 7.72], [-7.864, 5.113, 7.712], [-7.864, 3.218, 7.687], [-4.695, 3.213, 7.724], [-1.596, 3.213, 7.724], [-6.292, 2.542, 8.582], [-6.277, 0.59, 8.589], [0.001, 2.541, 8.583], [-0.014, 0.589, 8.591], [-3.145, 0.581, 8.652], [-3.145, 2.543, 8.67], [-6.301, 3.237, 10.374], [-9.426, 3.235, 10.376], [-6.326, 5.12, 10.437], [-9.402, 5.118, 10.439], [-3.146, 5.109, 10.478], [-3.144, 3.213, 10.55], [-7.863, 0.615, 11.214], [-7.863, 2.471, 11.225], [-4.732, 0.605, 11.321], [-1.56, 0.598, 11.326], [-4.792, 2.557, 11.354], [-1.497, 2.553, 11.359], [-4.587, 0.282, 13.533], [-1.725, 0.292, 13.538], [-9.466, 2.898, 13.695], [-6.278, 2.898, 13.693], [-7.87, 0.322, 15.271], [-3.153, 2.854, 15.258], [-5.52, 1.593, 15.969], [-0.785, 4.154, 15.992], [-0.788, 1.602, 16.024], [-5.52, 4.138, 16.046], [-3.155, 0.315, 16.873], [-7.873, 2.872, 16.884], [-1.6, 2.876, 18.418], [-6.307, 0.315, 18.415], [-9.431, 0.319, 18.411], [-4.71, 2.86, 18.424], [-7.872, 2.872, 19.977], [-3.166, 0.318, 19.934], [-7.872, 0.32, 20.746], [-3.15, 2.871, 20.758], [-0.808, 4.144, 20.852], [-5.523, 1.575, 20.843], [-0.8, 1.594, 21.596], [-5.512, 4.128, 21.646], [-7.09, 1.593, 23.178], [-2.341, 4.139, 23.195], [-8.694, 4.151, 23.197], [-3.947, 1.602, 23.173], [-0.794, 1.608, 24.794], [-5.512, 4.127, 24.713], [-7.896, 2.888, 25.573], [-3.14, 0.327, 25.54], [-7.886, 0.325, 25.587], [-3.129, 2.888, 25.632], [-0.791, 4.172, 26.48], [-5.514, 1.581, 26.295]]}}], "notes_on_the_results": {"notes": ["the search could add or remove atoms at the chemical potentials given, as if from a reservoir, and the interface energy includes what that gained; had the two crystals been their only source, with pure elements left over or the alloy's proportions shifted, the same cells would give 1.40 J/m², or less if those elements reacted in turn"]}, "run_times": ["structure search with the learned potential PET-MAD (159 atoms): 622 s on 16 vCPUs (Intel Xeon).", "r²SCAN relaxation in our DFT code (159 atoms): 328 s on 16 vCPUs (AMD EPYC).", "r²SCAN single point in our DFT code (159 atoms): 1,990 s on 16 vCPUs (AMD EPYC)."]}